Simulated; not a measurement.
{"formula": "MoMn2", "space_group": "Fd-3m", "property": "orbital make-up of the electronic states", "method": {"name": "r²SCAN, with Löwdin's projections of the states", "program": "our DFT code", "known_error": "In our tests on 61 crystals, our DFT code and VASP agreed within 0.05 eV on a centre and 1 point on a share nine times in ten, but another choice of orbitals often changes a share by 10 to 60% of itself, and typically moves a centre by 0.1 eV, or by 0.3 for an early metal's d and 0.7 for a metal's p."}, "notes": ["Our DFT code projects the states on free atoms' orbitals, made orthogonal by Löwdin's method, and our own script averages over energy, so counts and shares are approximate.", "A shell's centre is the mean energy of the middle 80% of its filled states, over all its element's atoms, and its marks are the means around their 10% and 90% points. Its count includes its share of the bonds, so a formally empty shell has one too.", "Energies are from the Fermi level, and states are counted down to −12 eV, or −17 for Mo 4d. A shell may have gaps between its marks, so its centre is a mean and needn't be a level. Weight in a distant band can pull a mark far out, and the centre too.", "Densities of states are of both spins, and are converged to about 5%, except beside narrow peaks and in dips. Those at the Fermi level are averaged over about 0.1 eV, so beside a steep edge they take in its tail.", "The rest of the states lies in shells that aren't named, such as most elements' outer s, or in no orbital, as between the atoms. Most metals' empty p shells aren't projected on, so their neighbours' counts and shares take in part of that weight.", "The remaining notes are on the crystal's structure and ground state.", "r²SCAN can give a metal moments that are too large, or that the real one lacks, and can choose the wrong order."], "caution": "The crystal's structure or ground state is in some doubt; see the notes after the results.", "structure": {"origin_choice": 2, "cell": {"a": 6.901}, "sites": [["Mo", "8a", 0.125, 0.125, 0.125], ["Mn", "16d", 0.5, 0.5, 0.5]], "relaxed_in": "r²SCAN", "starting_structure": "a calculated one from the Open Quantum Materials Database"}, "values": {"filled_shells": {"Mo 4d": {"electrons_per_atom": 5.4, "centre_eV": -2.11, "lower_mark_eV": -4.5, "upper_mark_eV": -0.5}, "Mn 3d": {"electrons_per_atom": 5.7, "centre_eV": -2.92, "lower_mark_eV": -4.5, "upper_mark_eV": -0.8}}, "states_at_the_fermi_level_per_eV_per_atom": 0.66, "mean_states_per_eV_per_atom_in_ranges_from_the_fermi_level": {"−1.5 to 0 eV": 1.03, "−0.3 to 0 eV": 0.84, "0 to 0.3 eV": 0.73, "0 to 1.5 eV": 1.04}, "shares_at_the_fermi_level_percent": {"Mn 3d": 55, "Mo 4d": 34, "the rest": 11}, "states_at_the_fermi_level_per_eV_per_atom_of_its_element": {"Mo 4d": 0.67, "Mn 3d": 0.54}}, "ground_state": {"method": "r²SCAN", "program": "our DFT code", "energy_above_hull_meV_per_atom": 128, "magnetic_order": "antiferromagnetic"}, "notes_on_the_results": {"notes": ["Within 1.5 eV of the Fermi level the density of states, per eV and atom and averaged over about 0.1 eV, is highest (1.29) at the lower end of that range. Within 1.5 eV of the Fermi level it is lowest (0.60) at +0.10 eV.", "The remaining notes are on the crystal's structure and ground state.", "Another structure of this formula, one built by analogy with a form of MoFe₂, in space group P6_3/mmc, lies 29 meV per atom below the crystal.", "In its magnetic order, a distortion strains the crystal by up to 0.5% and shifts atoms by up to 0.06 Å, which is averaged out in the structure that is given."]}, "run_times": {"this_property": ["Our DFT code, r²SCAN single point with density of states (12 atoms, 245 k-points, 1,960-point k-mesh for the density of states, spin-polarised): 39 s on 16 vCPUs (AMD EPYC)."]}}